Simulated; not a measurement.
{"formula": "FeSi64", "space_group": "P-43m", "property": "magnetic ground state among collinear orders", "method": {"name": "r²SCAN", "program": "dft", "known_error": "On insulators without a U in our tests, it told rightly whether a magnet has a net moment or is an antiferromagnet in 124 of 135, missed measured ordered moments by 0.4 μB on average, and gave an order to 9 of 22 that really have none. Its competing phases and elements may have used any of our builds. Put on one zero, their energies agreed within 0.13 meV per atom in nine of ten, but about one magnetic run in fifty ended in another state."}, "notes": ["The moments are spins alone, and a site's is that within a sphere whose radius is about 0.4 of its atom's shortest bond.", "r²SCAN puts the magnetic metals Cr, Fe and Co too low in energy beside many of their compounds, so one that has been made can seem unstable, most of all where that element is among its competing phases.", "In an intermetallic compound, boride, carbide or silicide of a transition metal, the gap in r²SCAN can be too wide as well as too narrow."], "caution": "Some of these results are doubtful; see the notes after them.", "structure": {"cell": {"a": 10.889}, "sites": [["Fe", "1a", 0, 0, 0], ["Si", "4e", 0.1267, 0.1267, 0.1267], ["Si", "4e", 0.2511, 0.2511, 0.2511], ["Si", "4e", 0.6249, 0.6249, 0.6249], ["Si", "4e", 0.7498, 0.7498, 0.7498], ["Si", "6f", 0.2505, 0, 0], ["Si", "6g", 0.25, 0.5, 0.5], ["Si", "12h", 0.2496, 0.5, 0], ["Si", "12i", 0.1252, 0.1252, 0.6255], ["Si", "12i", 0.3752, 0.3752, 0.1245]], "relaxed_in": "r²SCAN", "starting_structure": "a calculated one from the Open Quantum Materials Database"}, "values": {"magnetic_order": "antiferromagnetic", "kind_of_order_is_decided_in_this_method": true, "net_moment_μB_per_formula_unit": 0.0, "site_moments_μB": {"Fe": [1.97, -1.97]}, "list_of_orders": [{"order": "the ground state's order (spins opposed in 2/3 of the Fe–Fe pairs at 10.89 Å)", "energy_meV_per_magnetic_atom": -5.8}, {"order": "spins opposed in 1/3 of the Fe–Fe pairs at 10.89 Å", "energy_meV_per_magnetic_atom": -5.3}, {"order": "spins opposed in all of the Fe–Fe pairs at 10.89 Å", "energy_meV_per_magnetic_atom": -1.8}, {"order": "parallel spins", "energy_meV_per_magnetic_atom": 0}]}, "ground_state": {"method": "r²SCAN", "program": "dft", "energy_above_hull_meV_per_atom": 37}, "notes_on_the_results": {"notes": ["By their coarse meshes of k-points, the list's energies can be several meV off.", "Spins are opposed in 2/3 of the Fe–Fe pairs at 10.89 Å and in 2/3 at 15.40 Å. The spins form alternating (110) layers, 7.7 Å apart. With its spins parallel, the net moment is 2.00 μB per formula unit, which counts the spin outside the spheres too.", "This is the lowest state found from eight collinear starts. The list's distances and energies, per Fe, are from rougher runs with fewer k-points, on the structure relaxed from parallel spins. With the full k-points, and relaxed only where that promised a gain, this state lies 3.3 meV per Fe below parallel spins. Relaxing this order promised next to no gain, so its structure is the one to which the parallel start relaxed. The list leaves out the state without moments, which lies at +1206.", "Other spin states of Fe were relaxed from the one that is given, of a net 2 μB per Fe, with any net moment held. They kept its symmetry, so another distortion could lower them. The state without spin polarisation lies 1203 meV per Fe higher, and has no gap, so it may well need such a distortion. The state of 4 μB lies 778 meV per Fe higher."]}}